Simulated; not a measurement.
{"formula": "Li4Dy3TmTe8", "space_group": "R-3m", "property": "band gap", "method": {"name": "HSE06, without phonons or spin–orbit coupling, but for the values that name the coupling", "program": "our DFT code", "known_error": "In our tests on six semiconductors with 4f electrons in the core, HSE06's gap was narrower than the measured one, mostly an edge of absorption, by 0.35 eV on average and by up to 0.6."}, "notes": ["Whether the gap is direct is left open, since the calculated cell is nearly 4 copies of a smaller one, whose bands it folds together.", "Real 4f levels can lie within the gap, and absorb light below it.", "The remaining notes are on the crystal's structure and ground state.", "Dy and Tm are calculated as trivalent, with their 4f electrons held in the core, so those moments and levels are left out. Their PAW files are pslibrary's, regenerated with an added f projector that was set by agreement with VASP.", "Tm's empty 4f level may really lie below the conduction band, and narrow the gap.", "The ground state's values with spin–orbit coupling are our DFT code's without it, plus the changes that VASP finds in r²SCAN, since our DFT code can't add it with our PAW files that hold 4f electrons in the core."], "caution": "The crystal's structure or ground state is in some doubt; see the notes after the results.", "values": {"band_gap_eV": 1.55, "gap_type": null, "least_direct_gap_eV": null, "band_gap_with_spin_orbit_eV": 1.25}, "structure": {"cell": {"a": 8.607, "c": 21.025}, "sites": [["Li", "3a", 0, 0, 0], ["Li", "9e", 0.5, 0, 0], ["Dy", "9d", 0.5, 0, 0.5], ["Tm", "3b", 0, 0, 0.5], ["Te", "6c", 0, 0, 0.2517], ["Te", "18h", 0.1653, 0.8347, 0.5845]], "relaxed_in": "r²SCAN+rVV10", "starting_structure": "a calculated one from the Alexandria database"}, "ground_state": {"method": "r²SCAN+rVV10", "program": "our DFT code", "energy_above_hull_meV_per_atom": 1, "band_gap_eV": 1.24, "band_gap_with_spin_orbit_eV": 0.94, "magnetic_order_without_4f_moments": "none"}, "notes_on_the_results": {"notes": ["The gap with spin–orbit coupling is HSE06's, less the 0.30 eV that the coupling takes from the gap in VASP's r²SCAN on this structure. That is only an estimate, and may be too wide, since VASP's band edges weren't searched for. The coupling can't be added in our DFT code, since our PAW files with 4f electrons in the core are only scalar-relativistic.", "The remaining notes are on the crystal's structure and ground state.", "The ground state's band edges weren't searched for again with spin–orbit coupling, so its gap with that may be too wide."]}, "run_times": {"this_property": ["Our DFT code, HSE06 single point (16 atoms, 50 k-points): 1.8 min on 16 vCPUs (Intel Xeon)."]}}